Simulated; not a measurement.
{"formula": "La2RuAgN", "space_group": "P4/mmm", "property": "vacancy", "of": {"defect": "N vacancy", "charge": 0}, "method": {"name": "r²SCAN supercell, relaxed in a fixed cell", "program": "dft", "known_error": "In 25 pure metals the vacancy's energy was 0.3 eV from the measured one on average and up to 1.1 eV off; no alloy or metallic compound was checked, and of magnetic compounds only two oxides, whose O vacancies were 0.3 and 0.9 eV too high."}, "notes": ["It is in a supercell of 60 atoms that repeats every 10.6 Å.", "In the compound the chemical potential of N is at most its element's, and wherever it is lower, the vacancy costs less by as much."], "structure": {"cell": {"a": 5.293, "c": 3.844}, "sites": [["La", "2e", 0, 0.5, 0.5], ["Ru", "1a", 0, 0, 0], ["Ag", "1c", 0.5, 0.5, 0], ["N", "1b", 0, 0, 0.5]], "relaxed_in": "r²SCAN", "starting_structure": "a calculated one from the Alexandria database"}, "values": {"formation_energy_with_its_atom_put_in_its_element_eV": 3.87, "the_same_with_no_atom_moved_eV": 3.95, "element_as": "N₂ molecules", "change_of_net_moment_muB": 0.0}, "ground_state": {"method": "r²SCAN", "program": "dft", "energy_above_hull_meV_per_atom": 60, "magnetic_order": "none"}, "notes_on_the_results": {"notes": ["Relaxing moves the nearest atoms: 2 Ru by 0.07 Å inwards.", "A learned potential (PET-OMat) gave DFT its first guess, and found no other low minimum by pushing the atoms around this vacancy."]}, "run_times": {"this_property": ["The learned potential PET-OMat, relaxations of a supercell with a vacancy (59 atoms, 1 defect position): 73 s on 16 vCPUs (AMD EPYC).", "r²SCAN relaxation in a fixed cell, 2 runs (3×3×3 k-mesh): 35 s (59 atoms, 6 steps) and 38 s (60 atoms, 4 steps) on 16 vCPUs.", "r²SCAN single point, 4 runs (59 atoms): from 24 s (3×3×3 k-mesh) to 96 s (3×3×3 k-mesh, spin-polarised) on 16 vCPUs, summing to 3.8 min.", "r²SCAN single point, 2 runs (5 atoms): 17 s (324 k-points) and 36 s (1,296 k-points) on 4 vCPUs (Intel Xeon).", "Together these used 1.7 vCPU-hours.", "Its runs, timed or not, include those on the perfect crystal, but not any shared ones behind its element's energy."]}}